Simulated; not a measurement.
{"formula": "CuVO(SeO3)2", "space_group": "P2_1/c", "property": "band gap", "method": {"name": "HSE06, without phonons or spin–orbit coupling", "program": "dft", "known_error": "In our tests on 44 magnetic insulators of 3d metals, HSE06 missed the measured gap, mostly an edge of absorption, by 0.7 eV on average, and was usually too wide."}, "notes": ["Whether the gap is direct is judged in the zone of the magnetic cell, which is twice as large as the crystal's primitive cell and folds its bands.", "HSE06 can hold up moments and open a false gap in a compound that is really a metal, as many with one d electron or a mixed valence are.", "Excitations within a partly filled d shell can absorb light far below this gap.", "The remaining notes are on the crystal's structure and ground state.", "r²SCAN binds monovalent Cu in oxides too weakly against divalent Cu and the metal, by about 0.1 eV for each Cu atom in our test against measurement. So it makes Cu₂O unstable against CuO and Cu, though the real one is stable.", "r²SCAN+rVV10 can choose the wrong magnetic order, or give one to a crystal that really has none."], "structure": {"cell": {"a": 7.865, "b": 8.826, "c": 8.415, "beta": 101.04}, "sites": [["Cu", "4e", 0.1323, 0.1231, 0.4836], ["V", "4e", 0.2005, 0.5068, 0.4454], ["Se", "4e", 0.1771, 0.673, 0.785], ["Se", "4e", 0.383, 0.2305, 0.2506], ["O", "4e", 0.0587, 0.595, 0.6103], ["O", "4e", 0.0822, 0.5923, 0.9325], ["O", "4e", 0.0839, 0.6534, 0.2748], ["O", "4e", 0.2286, 0.181, 0.0787], ["O", "4e", 0.2772, 0.1028, 0.7702], ["O", "4e", 0.3349, 0.1074, 0.3873], ["O", "4e", 0.365, 0.6109, 0.5179]], "relaxed_in": "r²SCAN+rVV10", "starting_structure": "a measured one from the Crystallography Open Database"}, "values": {"band_gap_eV": 2.9, "gap_type": "direct", "least_direct_gap_eV": 2.9, "sizes_of_the_largest_moments_within_atomic_spheres_μB": {"Cu": 0.76, "V": 0.71, "O": 0.11}}, "ground_state": {"method": "r²SCAN+rVV10", "program": "dft", "energy_above_hull_meV_per_atom": 15, "band_gap_eV": 0.48, "magnetic_order": "antiferromagnetic"}, "run_times": {"this_property": ["HSE06 single point with band energies (88 atoms, 4 k-points, bands at 3 k-points, spin-polarised): 2.6 min on 32 vCPUs (AMD EPYC)."]}}